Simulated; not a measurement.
{"formula": "Rb3TeS2", "space_group": "P-62m", "property": "Bader charges", "method": {"name": "r²SCAN+rVV10, with Bader's analysis of the density", "program": "our DFT code", "known_error": "In our tests on over 100 crystals, our DFT code's and VASP's mean charges of an element differed by 0.01 e in the median, and by about 0.3 e at most, in perchlorates, where our DFT code's match a calculation with all the electrons."}, "notes": ["A Bader charge is not an oxidation state: in a salt it's usually smaller, and in an alloy it also counts how the atoms share the space.", "Our own script averages the atoms' charges, and gives any maximum of the density on a bond between two like atoms of a non-metal or metalloid to those atoms.", "The values leave out spin–orbit coupling.", "The remaining notes are on the crystal's structure and ground state.", "Without spin–orbit coupling, a narrow gap in r²SCAN+rVV10 of a compound of Sb, Te, Hg or Tl can be too wide as well as too narrow.", "With spin–orbit coupling a gap in r²SCAN+rVV10 is usually too narrow, so it needn't be nearer the real one than the gap without."], "structure": {"cell": {"a": 9.24, "c": 6.233}, "sites": [["Rb", "3f", 0.3388, 0, 0], ["Rb", "3g", 0.6246, 0, 0.5], ["Te", "2e", 0, 0, 0.2779], ["S", "4h", "1/3", "2/3", 0.1723]], "relaxed_in": "r²SCAN+rVV10", "starting_structure": "a calculated one from the Open Quantum Materials Database"}, "values": {"mean_charges_e": {"Rb": 0.8, "Te": -0.77, "S": -0.81}, "mean_basin_volumes_Å3": {"Rb": 30.5, "Te": 52.5, "S": 37.8}}, "ground_state": {"method": "r²SCAN+rVV10", "program": "our DFT code", "energy_above_hull_meV_per_atom": 42, "magnetic_order": "none"}, "notes_on_the_results": {"notes": ["The basins leave out 5% of the cell, where the density is under 0.001 electrons per bohr³."]}, "run_times": {"this_property": ["Our DFT code, r²SCAN+rVV10 single point with Bader charges (12 atoms, 96 k-points): 37 s on 4 vCPUs (Intel Xeon)."]}}